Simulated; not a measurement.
{"formula": "Rb3ScTa2O8", "space_group": "P-3m1", "property": "electric field gradients and quadrupole couplings", "method": {"name": "r²SCAN", "program": "dft", "known_error": "In our tests on 74 crystals, 83 quadrupole couplings of various elements lay typically 10% from the measured ones, and within 25% four times in five, though small ones can be far off."}, "notes": ["The gradients are for atoms at rest. Vzz is the tensor's principal value of largest size. A coupling is the size of eQVzz/h, for the isotope's tabulated quadrupole moment Q (Stone, IAEA, INDC(NDS)-0833, 2021). A site's number counts its element's sites in the structure's order.", "Spin–orbit coupling is left out, which can move the gradients at and beside Ta. In our tests it moved some heavy elements' by next to nothing, and Bi's in Bi₂Se₃ by over half.", "The remaining notes are on the crystal's structure and ground state.", "In a wide-gap oxide of Ti, V, Nb, Ta, Mo or W, the gap in r²SCAN is typically 0 to 15% below the measured edge of absorption, by our tests."], "caution": "Some of these results are doubtful; see the notes after them.", "structure": {"cell": {"a": 6.037, "c": 7.853}, "sites": [["Rb", "1a", 0, 0, 0], ["Rb", "2d", "1/3", "2/3", 0.3071], ["Sc", "1b", 0, 0, 0.5], ["Ta", "2d", "1/3", "2/3", 0.74], ["O", "2d", "1/3", "2/3", 0.969], ["O", "6i", 0.1653, 0.8347, 0.6582]], "relaxed_in": "r²SCAN", "starting_structure": "a calculated one from the Alexandria database"}, "values": {"sites": {"Rb1": {"Vzz_1e21_V_per_m2": -3.35, "asymmetry": 0.0, "isotope": "87Rb", "quadrupole_coupling_size_MHz": 10.8, "highest_NQR_line_MHz": 5.41}, "Rb2": {"Vzz_1e21_V_per_m2": -0.49, "asymmetry": 0.0, "isotope": "87Rb", "quadrupole_coupling_size_MHz": 1.58, "highest_NQR_line_MHz": 0.791}, "Sc": {"Vzz_1e21_V_per_m2": -0.36, "asymmetry": 0.0, "Vzz_axis": "along c", "isotope": "45Sc", "quadrupole_coupling_size_MHz": 1.9, "highest_NQR_line_MHz": 0.406}, "Ta": {"Vzz_1e21_V_per_m2": -6.79, "asymmetry": 0.0, "isotope": "181Ta", "quadrupole_coupling_size_MHz": 520, "highest_NQR_line_MHz": 111}, "O1": {"Vzz_1e21_V_per_m2": -1.48, "asymmetry": 0.0, "isotope": "17O", "quadrupole_coupling_size_MHz": 0.913, "highest_NQR_line_MHz": 0.274}, "O2": {"Vzz_1e21_V_per_m2": 1.33, "asymmetry": 0.95, "isotope": "17O", "quadrupole_coupling_size_MHz": 0.821, "highest_NQR_line_MHz": 0.219}}}, "ground_state": {"method": "r²SCAN", "program": "dft", "energy_above_hull_meV_per_atom": 48, "magnetic_order": "none"}, "notes_on_the_results": {"notes": ["Where the asymmetry is near 1, Vzz's sign and axis say little."]}, "run_times": {"this_property": ["r²SCAN single point with electric field gradients (14 atoms, 144 k-points): 18 s on 4 vCPUs (Intel Xeon)."]}}